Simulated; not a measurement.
{"formula": "BaTi2P2O", "space_group": "P4/mmm", "property": "relaxed structure and formation energy", "method": {"name": "r²SCAN", "program": "dft", "known_error": "On compounds other than oxides and halides in our tests, it missed measured formation enthalpies by 0.06 eV per atom and volumes by 1.6% on average. Its competing phases and elements may have used any of our builds. Put on one zero, their energies agreed within 0.13 meV per atom in nine of ten, but about one magnetic run in fifty ended in another state."}, "notes": ["A learned potential took the relaxation's first steps, and DFT finished it. No distortion of lower symmetry was looked for, except any that an order of spins or orbitals brings, so the crystal may be unstable against one.", "The hull is built from a list of measured and predicted phases of these elements, in the same method. Most of those were relaxed by a learned potential and then loosely by DFT, which in a few left the potential's cell as it was.", "In our tests the cohesive energies of 22 transition metals missed by 0.4 eV per atom on average, and a compound carries its elements' errors in proportion.", "The formation energy is relative to bcc Ba, ω-Ti (lower in r²SCAN than its usual form), black P (measured enthalpies usually start from red P or else from white P, which lies higher) and O₂ molecules.", "Our list of phases has no other structure of this formula, so none was compared."], "caution": "Some of these results are doubtful; see the notes after them.", "values": {"formation_energy_eV_per_atom": -1.845, "energy_above_hull_meV_per_atom": 46, "cohesive_energy_eV_per_atom": 5.35, "band_gap_eV": 0.0, "states_at_fermi_level_per_eV_per_atom": 0.22, "unenhanced_sommerfeld_coefficient_mJ_per_K2_per_mol_of_atoms": 0.52, "density_g_per_cm3": 4.52, "volume_Å3_per_atom": 19.06, "magnetic_order": "antiferromagnetic", "kind_of_order_is_decided_in_this_method": true, "net_moment_μB_per_formula_unit": 0.0, "dimensions_of_bonding": 3, "is_polar": false, "nearest_neighbours_Å": {"Ti–O": 2.0, "Ti–P": 2.61, "Ba–P": 3.4}, "neighbours": {"Ba": "8 P at 3.40 Å and 2 O at 3.57 Å", "Ti": "2 O at 2.00 Å (180° apart), 4 P at 2.61 Å and 4 Ti at 2.83 Å [TiO₂P₄ octahedron, angles 80 to 100°]", "P": "4 Ti at 2.61 Å and 4 Ba at 3.40 Å", "O": "4 Ti at 2.00 Å and 2 Ba at 3.57 Å"}, "lowest_mixture_of_other_formulas": [{"formula": "TiP", "space_group": "P6_3/mmc", "share_of_atoms": 0.333, "formation_energy_eV_per_atom": -1.314, "structure_is_from": "the Materials Project"}, {"formula": "BaTiO3", "space_group": "R3m", "share_of_atoms": 0.278, "formation_energy_eV_per_atom": -3.408, "structure_is_from": "the Materials Project"}, {"formula": "Ba4TiP4", "space_group": "P-43n", "share_of_atoms": 0.25, "formation_energy_eV_per_atom": -1.318, "structure_is_from": "the Materials Project"}, {"formula": "Ti3P2", "space_group": "Pnma", "share_of_atoms": 0.139, "formation_energy_eV_per_atom": -1.274, "structure_is_by_analogy": true}], "energy_above_that_mixture_meV_per_atom": 46}, "structure": {"cell": {"a": 4.003, "c": 7.136}, "sites": [["Ba", "1a", 0, 0, 0], ["Ti", "2e", 0, 0.5, 0.5], ["P", "2h", 0.5, 0.5, 0.2645], ["O", "1b", 0, 0, 0.5]], "relaxed_in": "r²SCAN", "before_relaxation": {"source": "a calculated one from the Alexandria database", "space_group": "P4/mmm", "cell": {"a": 4.022, "c": 7.096}, "sites": [["Ba", "1a", 0, 0, 0], ["Ti", "2e", 0, 0.5, 0.5], ["P", "2h", 0.5, 0.5, 0.2639], ["O", "1b", 0, 0, 0.5]]}}, "notes_on_the_results": {"notes": ["The states at the Fermi level are averaged over about 0.1 eV. Its bands overlap so little that this average may be what gives it most of them, so they and the Sommerfeld coefficient are only rough.", "Through its 8 P and 2 O, Ba shares faces with 4 Ba and 8 Ti, edges with 4 Ba, and corners with 2 Ba and 16 Ti. Through its 4 P and 2 O, Ti shares faces with 4 Ba and 4 Ti, edges with 2 Ti, and corners with 8 Ba and 2 Ti (Ti–O–Ti 180°).", "DFT often gives a metal weak moments that the real one lacks, so this one's may not be real.", "In its magnetic order, a distortion shifts atoms by up to 0.02 Å, which is averaged out in the structure that is given.", "It has no gap, as the valence and conduction bands overlap, by at least 0.08 eV."]}, "run_times": {"relaxation_and_ground_state": ["The learned potential PET-MAD, first guess at the structure, which DFT may not use (6 atoms): 13 s on 4 vCPUs (Intel Xeon).", "r²SCAN single point, 10 runs: from 6 s (6 atoms, 72 k-points, spin-polarised) to 39 s (6 atoms, 500 k-points, spin-polarised, light settings) on 4 vCPUs (Intel Xeon), summing to 2.2 min.", "r²SCAN single point, 7 runs (spin-polarised): from 6 s (12 atoms, 200 k-points, light settings) to 16 s (24 atoms, 200 k-points) on 16 vCPUs, summing to 69 s.", "r²SCAN relaxation, 4 runs (spin-polarised): from 5 s (6 atoms, 384 k-points, 5 steps) to 20 s (24 atoms, 5×5×5 k-mesh, 6 steps) on 16 vCPUs (AMD EPYC), summing to 48 s.", "r²SCAN single point (6 atoms, 384 k-points, spin-polarised, light settings): 39 s on 4 vCPUs (Intel Xeon).", "r²SCAN single point with band energies, 3 runs (24 atoms, 200 k-points, spin-polarised): from 16 s (bands at 10 k-points) to 35 s (bands at 61 k-points) on 16 vCPUs (AMD EPYC), summing to 85 s.", "Together these used 66 vCPU-minutes."]}}